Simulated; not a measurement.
{"formula": "BAs", "space_group": "F-43m", "property": "a dopant's or impurity's charge states, levels and formation energy", "of": {"defect": "interstitial P"}, "series": ["Guests between the atoms in BAs (F-43m)", "P between the atoms in different crystals"], "results": {"r²SCAN": {"method": {"name": "r²SCAN supercell at one k-point, searched from several starting structures in PBEsol, with more supplied afterwards, corrected for its size, and set against HSE06's band edges, with the energies of the states that are stable or nearly so from a larger supercell of 128 atoms at four k-points", "program": "VASP 6.6.1 for the supercells and the alignment of the band edges, and our DFT code for the host's permittivities, gap in HSE06 and competing phases, with our own scripts for the search, the relaxations and the size correction", "known_error": "As it's run here, against 10 measured levels of interstitials (all in Si or Ge), this method was 0.08 eV off on average, or 7% of the gap (18% at worst), where guessing mid-gap is 27% off. Any that it didn't find in the gap (2) count as at its edge. That passed our mark. The tests of the method as it's run here weren't blind: the calculation, and our rules for which values count, were refined after results on those cases had been seen, though nothing was fitted to them. Formation energies were checked only for 8 interstitial 3d metals in Si, and were 0.43 eV (16%) from measured ones on average, and mostly too low.", "formation_energies": "They are VASP's, all lowered by 0.03 eV, which is our DFT code's difference from it on single points at a charge of +1, each with its own elements. That is because VASP's PAW files here are lighter."}, "values": {"host_band_gap_in_HSE06_eV": 1.83, "stable_charges": [1, -1], "further_charges_may_be_stable": true, "transition_levels": [{"charges": "+1/-1", "above_valence_band_eV": 1.19, "below_conduction_band_eV": 0.64}], "formation_energy_with_fermi_level_at_valence_band_top_eV": {"+1": 6.32, "0": 7.53, "-1": 8.69}, "formation_energy_with_fermi_level_in_mid_gap_eV": 7.23, "growth_for_these_energies": {"favours_the_defect": "most", "chemical_potentials_from_elements_at_0_K_eV": {"P": -0.82}, "in_equilibrium_with": ["the phases into which the crystal would decompose, in its place", "elemental As", "solid B₆As from the Materials Project", "solid B₆P from the Materials Project"]}, "capture_of_a_carrier": {"check_of_the_relaxation_energy": {"method": "r²SCAN in VASP, on its own structures, corrected for each cell's size", "in_the_first_supercell_at_one_k_point_eV": 0.38, "in_128_atoms_with_four_k_points_eV": 0.4, "note": "With those four the defect's level is a partly filled band, which can hide a real Jahn–Teller distortion, so that cell's value may itself be too low."}, "charge_before": -1, "captures": "hole", "zero_phonon_line_eV": 1.17, "relaxation_energy_eV": 0.38, "mean_phonon_energy_meV": null, "huang_rhys_factor": null, "classical_barrier_to_nonradiative_capture_eV": null, "emission_peak_if_radiative_eV": 0.79, "emission_width_at_300_K_eV": null}}, "bader_charges": {"method": "Bader's partition of r²SCAN's density in our DFT code, on VASP's structures and spins, in units of e. They are usually much smaller than formal charges.", "by_the_cell's_charge": {"+1": {"guest": -0.98, "nearest_neighbours": [{"element": "B", "count": 3, "mean_charge": 0.32, "in_the_perfect_crystal": 0.21}]}, "−1": {"guest": -0.66, "nearest_neighbours": [{"element": "B", "count": 2, "mean_charge": 0.33, "in_the_perfect_crystal": 0.21}, {"element": "As", "count": 1, "in_the_perfect_crystal": -0.21}]}}}, "second_code": {"method": "Our DFT code repeated the stable states in r²SCAN as single points on VASP's structures and spins, with its own PAW files and its own energies of the elements. It then searched each for a lower electronic state, with the spin free and the atoms held. The structures, the band edges, any change in a larger supercell and any hydrogen-like estimate are taken from the first calculation, so those aren't checked.", "levels_above_valence_band": {"(+1/−1)": {"VASP_eV": 1.19, "dft_eV": 1.18, "difference_as_percent_of_the_gap": -0.4}}, "formation_energy_from_the_elements_in_mid_gap": {"VASP_eV": 6.45, "dft_eV": 6.42, "difference_as_percent": -0.5}, "search_by_charge": {"+1": "It found no state more than 0.05 eV lower.", "−1": "It found no state more than 0.05 eV lower."}}, "g0w0": {"method": "Our DFT code ran G₀W₀ from r²SCAN, without spin–orbit coupling, on the host's own cell, with a k-mesh of 5×5×5, and on the defect's closed shells, with the supercell's 54 sites and one k-point. A closed shell's quasiparticle gives the level with the atoms held, and our own code corrects that for the cell's size, taking its charge as a point. VASP's energy of the relaxation that follows is added where an electron leaves, and subtracted where one arrives. A level that takes several electrons at once is the mean of its steps. These levels weren't converged in the cell's size or checked against measurements, and a d or f level can depend strongly on the functional from which G₀W₀ starts.", "host's_gap_eV": 2.01, "levels": {"(+1/−1)": {"r²SCAN's_level_as_percent_of_HSE06's_gap": 65, "G₀W₀'s_level_above_its_valence_band_eV": 1.3, "as_percent_of_its_gap": 65, "steps": [{"from_charge": 1, "to_charge": 0, "G₀W₀'s_level_with_the_atoms_held_eV": 1.63, "r²SCAN's_relaxation_energy_eV": 0.15, "change_in_a_larger_supercell_eV": -0.14}, {"from_charge": -1, "to_charge": 0, "G₀W₀'s_level_with_the_atoms_held_eV": 0.93, "r²SCAN's_relaxation_energy_eV": 0.38, "change_in_a_larger_supercell_eV": -0.05}]}}}}, "HSE06": {"method": {"name": "HSE06 supercell at one k-point, with the atoms relaxed from where r²SCAN left them after a search in PBEsol, and from the structures that were supplied afterwards, and corrected for its size, with r²SCAN's changes of energy in a larger supercell of 128 atoms at four k-points", "program": "Our DFT code, after the semilocal runs in VASP 6.6.1, with our own scripts for the search, the relaxations and the size correction", "known_error": "As it's run here, against 9 measured levels of interstitials (all in Si or Ge), this method was 0.13 eV off on average, or 12% of the gap (28% at worst), where guessing mid-gap is 26% off. Any that it didn't find in the gap (2) count as at its edge. That missed our pass mark, since it lacked over a fifth of the levels. It gave no value for 1 more. The tests of the method as it's run here weren't blind: the calculation, and our rules for which values count, were refined after results on those cases had been seen, though nothing was fitted to them."}, "values": {"host_band_gap_eV": 1.83, "stable_charges": [1, -1], "transition_levels": [{"charges": "+1/-1", "above_valence_band_eV": 1.1, "below_conduction_band_eV": 0.73}]}}, "DD-RSH-CAM": {"method": {"name": "DD-RSH-CAM supercell at one k-point, with the atoms relaxed from where r²SCAN left them after a search in PBEsol, and from the structures that were supplied afterwards, and corrected for its size, with r²SCAN's changes of energy in a larger supercell of 128 atoms at four k-points", "program": "Our DFT code, after the semilocal runs in VASP 6.6.1, with our own scripts for the search, the relaxations and the size correction", "known_error": "As it's run here, against 9 measured levels of interstitials (all in Si or Ge), this method was 0.23 eV off on average, or 20% of the gap (54% at worst), and mostly too high, where guessing mid-gap is 26% off. Any that it didn't find in the gap (2) count as at its edge. That missed our pass mark, since it lacked over a fifth of the levels. It gave no value for 1 more. The tests of the method as it's run here weren't blind: the calculation, and our rules for which values count, were refined after results on those cases had been seen, though nothing was fitted to them."}, "values": {"host_band_gap_eV": 1.79, "stable_charges": [1, -1], "transition_levels": [{"charges": "+1/-1", "above_valence_band_eV": 1.07, "below_conduction_band_eV": 0.72}]}}}, "formation_energy_from_the_elements_in_mid_gap": {"about": "The guest comes from its element at 0 K, and any atom that it replaces returns to its own, so no compound limits their chemical potentials. The Fermi level is in the middle of HSE06's gap, and each method has its own lowest charge there. The elements have r²SCAN's structures and magnetic orders in each method, but for weak moments and moves worth under 0.05 eV, and any change that r²SCAN found in a larger supercell is added in each. Unless it's noted otherwise, the r²SCAN and rev-vdW-DF2 values are VASP's, shifted by our DFT code's difference from it on single points in r²SCAN. The HSE06 value comes from the same code and supercells as its levels, with no dispersion forces. The rev-vdW-DF2 value comes from single points in VASP on r²SCAN's structures and spins, at each charge within 0.5 eV of the lowest in r²SCAN. HSE06's and rev-vdW-DF2's formation energies haven't been checked against measurements.", "r²SCAN": {"program": "VASP, shifted towards our DFT code", "charge": 1, "energy_eV": 6.42}, "HSE06": {"program": "our DFT code", "charge": 1, "energy_eV": 6.42, "by_charge_with_fermi_level_at_valence_band_top_eV": {"+1": 5.51, "−1": 7.7}}, "rev-vdW-DF2": {"program": "VASP, shifted towards our DFT code", "charge": 1, "energy_eV": 6.22}, "agreement": {"on_the_sign": "they agree", "spread_eV": 0.2, "spread_as_percent_of_the_mean_size": 3}}, "explaining_quantities": {"about": "These are for the first supercell, and the charges that came out stable, except those whose energy is only an estimate. Each functional relaxes from the last one's structure, and stops once it's predicted to gain under 8 meV more (16 in r²SCAN, after its first step), so distances may be a few hundredths of an Å off its own minimum, or still the last one's. One k-point can split bonds that should be equal, by as much as 6% for a soft centre in a narrow gap, and so a splitting of that size doesn't show a real distortion. A guest's move off its site may be false too. Orbitals are Kohn–Sham ones at the supercell's one k-point, which misses the band edges, and count from that functional's own valence-band top with no correction for the cell's charge, so they aren't transition levels. The nearest atoms needn't all be bonded.", "host_band_edges_on_r²SCAN's_structure_with_the_mean_potentials_aligned": {"r²SCAN": {"valence_band_top_eV": 0.0, "conduction_band_bottom_eV": 1.37}, "HSE06": {"valence_band_top_eV": -0.3, "conduction_band_bottom_eV": 1.52}}, "host_static_permittivity_in_r²SCAN_principal_values": [9.4, 9.4, 9.4], "r²SCAN": {"moments_and_shares": "within VASP's atomic spheres", "by_charge": {"+1": {"nearest_atoms_Å": {"B": [1.83, 1.88, 1.88], "As": [2.27]}, "largest_move_of_a_host_atom_Å": 2.86, "the_cell's_moment_μB": 0, "highest_filled_orbital": {"eV": -0.3, "percent_on_the_guest": 9}, "lowest_empty_orbital": {"eV": 1.4, "percent_on_the_guest": 8}}, "-1": {"nearest_atoms_Å": {"B": [1.85, 1.92], "As": [2.08, 2.5]}, "largest_move_of_a_host_atom_Å": 1.0, "the_cell's_moment_μB": 0, "highest_filled_orbital": {"eV": 0.42, "percent_on_the_guest": 17}, "lowest_empty_orbital": {"eV": 1.93, "percent_on_the_guest": 2}}}}, "HSE06": {"moments_and_shares": "Hirshfeld's and Voronoi's, in our DFT code", "by_charge": {"+1": {"nearest_atoms_Å": {"B": [1.83, 1.88, 1.89], "As": [2.27]}, "largest_move_of_a_host_atom_Å": 2.86, "the_cell's_moment_μB": 0, "highest_filled_orbital": {"eV": -0.28, "percent_on_the_guest": 8}, "lowest_empty_orbital": {"eV": 1.89, "percent_on_the_guest": 8}}, "-1": {"nearest_atoms_Å": {"B": [1.85, 1.92], "As": [2.1, 2.52]}, "largest_move_of_a_host_atom_Å": 1.04, "the_cell's_moment_μB": 0, "highest_filled_orbital": {"eV": 0.4, "percent_on_the_guest": 18}, "lowest_empty_orbital": {"eV": 2.42, "percent_on_the_guest": 3}}}}, "DD-RSH-CAM": {"moments_and_shares": "Hirshfeld's and Voronoi's, in our DFT code", "by_charge": {"+1": {"nearest_atoms_Å": {"B": [1.83, 1.88, 1.89], "As": [2.27]}, "largest_move_of_a_host_atom_Å": 2.85, "the_cell's_moment_μB": 0, "highest_filled_orbital": {"eV": -0.29, "percent_on_the_guest": 8}, "lowest_empty_orbital": {"eV": 1.91, "percent_on_the_guest": 7}}, "-1": {"nearest_atoms_Å": {"B": [1.85, 1.92], "As": [2.11, 2.51]}, "largest_move_of_a_host_atom_Å": 1.04, "the_cell's_moment_μB": 0, "highest_filled_orbital": {"eV": 0.36, "percent_on_the_guest": 17}, "lowest_empty_orbital": {"eV": 2.38, "percent_on_the_guest": 3}}}}}, "structure": {"host": {"relaxed_in": "r²SCAN", "relaxed_by": "our DFT code", "cell": {"a": 4.784}, "sites": [["B", "4a", 0, 0, 0], ["As", "4c", 0.25, 0.25, 0.25]], "starting_structure": "a measured one from the Crystallography Open Database"}, "defect_in_r²SCAN": {"supercell_vectors_Å": [[-7.177, 0.0, 7.177], [0.0, 7.177, 7.177], [-7.177, 7.177, 0.0]], "the_16_nearest_atoms_from_the_guest_by_charge_Å": {"+1": [["B", -1.07, 1.06, 1.04], ["B", 1.33, 1.11, -0.72], ["B", -1.12, -1.34, -0.71], ["As", 0.75, -0.78, 1.99], ["B", -0.69, 0.67, 2.5], ["As", 0.08, 2.33, -1.81], ["As", -2.34, -0.09, -1.81], ["As", 2.52, -0.13, -1.79], ["As", 0.11, -2.53, -1.79], ["B", -1.12, 1.11, -2.98], ["As", -2.39, 2.37, 0.52], ["As", 2.45, 2.27, 0.65], ["As", -2.28, -2.46, 0.64], ["B", 1.3, -1.31, -2.97], ["As", 2.46, -2.47, 0.68], ["B", -1.11, 3.52, -0.58]], "-1": [["B", -0.81, -1.63, -0.28], ["B", 1.67, 0.86, -0.39], ["As", 0.83, 0.07, 1.9], ["As", -2.03, -0.38, -1.4], ["As", 0.46, 2.13, -1.43], ["B", -0.77, 0.86, -2.55], ["B", -0.83, 0.95, 2.57], ["As", -1.87, 1.98, 1.09], ["As", 0.45, -2.75, -1.33], ["As", 2.87, -0.36, -1.39], ["B", -3.13, 0.83, -0.11], ["B", -0.72, 3.23, -0.11], ["B", 1.69, -1.62, 2.41], ["B", 1.65, -1.56, -2.54], ["As", -1.93, -2.7, 1.06], ["As", 2.79, 2.01, 1.04]]}}}, "notes": {"on all the methods": ["Charges from +3 to −3 were calculated, in a supercell of 54 atoms whose images lie 10.1 Å apart. There, at one mean-value k-point, away from Γ, VASP relaxed 89 defect structures with PBEsol, and then, with r²SCAN, the best at each charge that the defect held. A relaxation stops, often at its first step in the second functional, once it is predicted to gain under 4 meV more in the first or 8 meV in the second (16 after its first step), and that gain is counted. One that runs out of steps may have up to 50 meV left. The size correction (after Kumagai and Oba) uses a static permittivity of 9.4. Of the structures in PBEsol, 36 began from random places, at charges of +1, 0 and −1. Where PBEsol left other forms near the best there, the lowest few were relaxed in r²SCAN too. Last, ten in PBEsol began from the best structure of a nearby charge. That stage, with its finds carried to nearby charges, lowered the first supercell's own state by 0.29 eV at +1. After all that, two more structures were supplied, since other runs of ours suggested a lower state or a further stable charge. At +1 and 0 there were two that we had reached by relaxations, at this charge or others, from a structure that a separate search of ours by DFT had found for the same defect in another supercell. Each was relaxed in r²SCAN in the first supercell and, if it was sound there, in the larger one, which decides. That lowered r²SCAN's own state by 0.87 eV at +1 and 0.30 eV at 0. Each form that we had reached so was also tried in PBEsol at any nearby charge where it seemed promising, and only the best were supplied.", "But for what was supplied, only its likeliest places and some random ones were calculated, so a lower one may have been missed.", "A guest that takes a host atom's site, and leaves that atom between the others, can count as this defect too, but the search often misses such forms. The values aren't compared with those of the two as separate defects, which may cost less.", "At a charge of 0 and −1 the larger supercell changed the energy by far more than is usual, so the two cells may have relaxed to different structures, and the energies and levels there are less sure.", "Only the nearest neighbours are listed, so longer bonds may be left out.", "Every value leaves out spin–orbit coupling, which in r²SCAN narrows the host's gap by 0.07 eV (5%).", "The host was relaxed with its symmetry kept. On a coarser k-mesh that both codes took, VASP's gap with the supercell's PAW files differs from our DFT code's in HSE06 by +0.004 eV (+0.2%), and in DD-RSH-CAM by +0.047 eV (+2.6%). The conduction-band bottom is set by our DFT code's gap, so depths below it from VASP's cells would change by as much against VASP's own.", "DD-RSH-CAM's share of exact exchange comes from the electronic permittivity in r²SCAN, and wasn't made self-consistent. Fitted to the screening in the random-phase approximation on r²SCAN's bands, its inverse range is 1.37 Å⁻¹.", "The search can still miss a lower structure. In 91 settled defects of a random sample, twelve further random starting structures at each charge that they held lowered the least energy at some Fermi level by over 0.1 eV in 11, in r²SCAN's first supercell. The median of those falls was 0.4 eV (17% of the gap), and the largest 1.9 eV. Counting unstable charges too, 27 of 424 states fell by over 0.1 eV. This record's values include no such further random structures.", "At a charge of +1, the stage with random starts replaced the search's earlier state, for a gain of under 0.5 eV. That earlier state didn't go on to any larger supercell or hybrid, where it could be the lower. ", "To scale any error here, 0.1 eV is 5.5% of this crystal's gap in HSE06. The tests and other runs of ours that the methods' notes cite mostly used earlier builds of the programs."], "on r²SCAN": ["Aligned by the mean electrostatic potential, HSE06's valence-band top lies 0.30 eV below r²SCAN's, and its conduction-band bottom 0.15 eV above r²SCAN's, whose gap is 1.37 eV with the supercell's settings. Unless it is said below, a deep level stays put while those edges move, so its depth changes by that edge's shift.", "With r²SCAN, VASP also relaxed the states that are stable or nearly so in a larger supercell, of 128 atoms whose images lie 13.5 Å apart, and corrected them likewise. That changed their energies by −0.38 eV at +1, −0.51 eV at 0 and −0.56 eV at −1. In that cell they and the perfect crystal were last relaxed with four k-points in place of one, which by itself changed their energies by up to 0.07 eV. The results include those changes, while the structures and the relaxation that follows a capture are the first cell's. Any other charge takes the change of the nearest one that was repeated. Counting from the valence-band top, the first cell alone gave (+1/−1) at 1.28 eV. A still larger cell might move the formation energy by up to as much again, either way.", "The level (+1/−1) takes more than one electron at once, but there the charge 0 lies 0.02 eV higher, so near that a negative U isn't shown.", "At a charge of −1, it has 2 B at 1.85 to 1.92 Å and 1 As at 2.08 Å, and one As atom has moved 1.0 Å away from it, and two As have formed a bond of 2.66 Å. At a charge of +1, it has 3 B at 1.83 to 1.88 Å, and one B atom has moved 2.9 Å off its site, and two As have formed a bond of 2.35 Å.", "These energies put the crystal 23 meV per atom above its competing phases of other formulas, which is within the functional's error, so it is taken as level with them, which narrows the chemical potentials' range or fixes them. From its element at 0 K, whatever else that would form, it costs 0.82 eV less.", "At a charge of −1 the defect can capture a hole from the valence-band top, which frees 1.17 eV. The atoms then rearrange, by 15.5 amu^½ Å in mass-weighted distance, and give 0.38 eV to phonons, so the emission peaks at 0.79 eV. An atom moves by 1.5 Å or more, even to the nearest copy of the final structure. Any error in HSE06's gap passes into these energies. So this capture's relaxation may include a step from one well to another, which one pair of parabolas doesn't describe, and no phonon energy, Huang–Rhys factor, barrier or width is given. This capture is at the level (0/−1), 1.17 eV above the valence-band top and 0.66 eV below the conduction-band bottom. That isn't among the levels above, since the state at a charge of 0 misses being stable by 0.02 eV where it comes nearest. In that state, with one unpaired electron and 54% of the atoms' spin on one B, it has 3 B at 1.79 to 1.88 Å, and one B atom has moved 2.9 Å off its site, and two As have formed a bond of 2.36 Å. In our tests of an earlier version of this method in GaN, emission peaks were 0.15 to 0.9 eV too low, or 4 to 26% of its gap.", "With the Fermi level at the valence-band top, the formation energy is 8.31 eV at a charge of +3, 8.20 eV at +2 and 15.58 eV at −3. By these runs those charges are never stable, and in a larger cell the defect may not keep them.", "The chemical potentials rest on energies at 0 K in r²SCAN, by our DFT code, of the elements, the host and any competing phases, each relaxed within its symmetry and searched for lower magnetic states in small cells. Those phases were picked from lists of known and predicted crystals by earlier calculations and learned potentials' estimates, so one may have been missed. Unmeasured cells that seem to be only the host with a little of the guest weren't counted."], "on HSE06": ["Our DFT code then relaxed the perfect cell and eight of the defect's structures in HSE06, on the same lattice. The perfect cell's atoms hardly moved. The valence-band top is the perfect cell's highest level, moved by HSE06's step from its k-point to the true top, and the gap of 1.8 eV is HSE06's by our DFT code.", "At each structure's end our DFT code searched for a lower electronic state, with the net spin free. The atoms were held in that search, so it can miss a state that is lower only once they have moved. For the states that count it found none more than 0.03 eV lower.", "Last, this hybrid relaxed the defect straight from each supplied structure. At +1 and 0 that gave the state that counts, whose gain on relaxing is from there.", "With r²SCAN, VASP also relaxed the states that are stable or nearly so in a larger supercell, of 128 atoms whose images lie 13.5 Å apart, and corrected them likewise. That changed their energies by −0.38 eV at +1, −0.51 eV at 0 and −0.56 eV at −1. In that cell they and the perfect crystal were last relaxed with four k-points in place of one, which by itself changed their energies by up to 0.07 eV. HSE06 wasn't run in that cell, and its energies at those charges are given the same changes. Any other charge takes the change of the nearest one that was repeated.", "As the Fermi level rises through the gap, the defect's charge goes from +1 to −1. (+1/−1) lies 1.10 eV above the valence-band top and 0.73 eV below the conduction-band bottom. It takes more than one electron at once (negative U), and there the charge 0 lies 0.15 eV higher.", "Counting from the valence-band top, the study from r²SCAN's energies, in the same gap, has (+1/−1) at 1.18 eV.", "At a charge of −1, it has 2 B at 1.85 to 1.92 Å and 1 As at 2.10 Å, and one As atom has moved 1.0 Å away from it, and two As have formed a bond of 2.64 Å. At a charge of +1, it has 3 B at 1.83 to 1.89 Å, and one B atom has moved 2.9 Å off its site, and two As have formed a bond of 2.34 Å.", "The defect's own relaxation in HSE06 gained 0.00 eV at +3, 0.01 eV at +2, 0.01 eV at +1, 0.01 eV at 0, 0.03 eV at −1 and 0.37 eV at −3.", "The following capture's numbers are only for information, and aren't settled, since one of its two states isn't counted as stable. At a charge of −1 the defect can capture a hole from the valence-band top, which frees 0.95 eV. The atoms then rearrange, by 15.4 amu^½ Å in mass-weighted distance, and give 0.25 eV to phonons, so the emission peaks at 0.70 eV. An atom moves by 1.5 Å or more, even to the nearest copy of the final structure. Any error in HSE06's gap passes into these energies. So this capture's relaxation may include a step from one well to another, which one pair of parabolas doesn't describe, and no phonon energy, Huang–Rhys factor, barrier or width is given. This capture is at the level (0/−1), 0.95 eV above the valence-band top and 0.88 eV below the conduction-band bottom. That isn't among the levels above, since the state at a charge of 0 misses being stable by 0.15 eV where it comes nearest. In that state, with one unpaired electron and 31% of the atoms' spin on one B, it has 3 B at 1.80 to 1.89 Å, and one B atom has moved 2.9 Å off its site, and two As have formed a bond of 2.34 Å."], "on DD-RSH-CAM": ["Our DFT code then relaxed the perfect cell and eight of the defect's structures in DD-RSH-CAM, on the same lattice. The perfect cell's atoms hardly moved. The valence-band top is the perfect cell's highest level, moved by DD-RSH-CAM's step from its k-point to the true top, and the gap of 1.8 eV is DD-RSH-CAM's by our DFT code. DD-RSH-CAM's share of exact exchange falls from 100% at short range to 11% at long range, which is the inverse of the crystal's electronic permittivity, and is half way between at 0.3 Å.", "At each structure's end our DFT code searched for a lower electronic state, with the net spin free. The atoms were held in that search, so it can miss a state that is lower only once they have moved. For the states that count it found none more than 0.03 eV lower.", "Last, this hybrid relaxed the defect straight from each supplied structure. At +1 and 0 that gave the state that counts, whose gain on relaxing is from there.", "With r²SCAN, VASP also relaxed the states that are stable or nearly so in a larger supercell, of 128 atoms whose images lie 13.5 Å apart, and corrected them likewise. That changed their energies by −0.38 eV at +1, −0.51 eV at 0 and −0.56 eV at −1. In that cell they and the perfect crystal were last relaxed with four k-points in place of one, which by itself changed their energies by up to 0.07 eV. DD-RSH-CAM wasn't run in that cell, and its energies at those charges are given the same changes. Any other charge takes the change of the nearest one that was repeated.", "As the Fermi level rises through the gap, the defect's charge goes from +1 to −1. (+1/−1) lies 1.07 eV above the valence-band top and 0.72 eV below the conduction-band bottom. It takes more than one electron at once (negative U), and there the charge 0 lies 0.17 eV higher.", "Counting from the valence-band top, the study from r²SCAN's energies, in HSE06's gap of 1.8 eV, has (+1/−1) at 1.18 eV. That puts (+1/−1) 0.64 eV below HSE06's conduction-band bottom.", "At a charge of −1, it has 2 B at 1.85 to 1.92 Å and 1 As at 2.11 Å, and one As atom has moved 1.0 Å away from it, and two As have formed a bond of 2.64 Å. At a charge of +1, it has 3 B at 1.83 to 1.89 Å, and one B atom has moved 2.9 Å off its site, and two As have formed a bond of 2.35 Å.", "The defect's own relaxation in DD-RSH-CAM gained 0.00 eV at +3, 0.01 eV at +2, 0.01 eV at +1, 0.01 eV at 0, 0.02 eV at −1 and 0.02 eV at −3.", "The following capture's numbers are only for information, and aren't settled, since one of its two states isn't counted as stable. At a charge of −1 the defect can capture a hole from the valence-band top, which frees 0.90 eV. The atoms then rearrange, by 15.5 amu^½ Å in mass-weighted distance, and give 0.20 eV to phonons, so the emission peaks at 0.70 eV. An atom moves by 1.5 Å or more, even to the nearest copy of the final structure. Any error in DD-RSH-CAM's gap passes into these energies. So this capture's relaxation may include a step from one well to another, which one pair of parabolas doesn't describe, and no phonon energy, Huang–Rhys factor, barrier or width is given. This capture is at the level (0/−1), 0.90 eV above the valence-band top and 0.89 eV below the conduction-band bottom. That isn't among the levels above, since the state at a charge of 0 misses being stable by 0.17 eV where it comes nearest. In that state, with one unpaired electron, it has 3 B at 1.80 to 1.89 Å, and one B atom has moved 2.9 Å off its site, and two As have formed a bond of 2.35 Å."]}, "run_times": ["HSE06 single point, with a search for lower states, in our DFT code (54 atoms): 76 s on 8 vCPUs (AMD EPYC).", "HSE06 relaxation, with a search for lower states, in our DFT code, 7 runs (54 to 55 atoms): 43 to 305 s each on 8 vCPUs (AMD EPYC, Intel Xeon).", "HSE06 band edges of the host in our DFT code (2 atoms): 4 s on 16 vCPUs (AMD EPYC).", "DD-RSH-CAM single point, with a search for lower states, in our DFT code (54 atoms): 85 s on 8 vCPUs (AMD EPYC).", "DD-RSH-CAM relaxation, with a search for lower states, in our DFT code, 7 runs (54 to 55 atoms): 68 to 273 s each on 8 vCPUs (AMD EPYC, Intel Xeon).", "DD-RSH-CAM band edges of the host in our DFT code (2 atoms): 4 s on 16 vCPUs (AMD EPYC).", "HSE06 relaxation, with a search for lower states, in our DFT code, 3 runs (55 atoms): 12 to 14 s each on one H100.", "HSE06 single point, with a search for lower states, in our DFT code (55 atoms): 12 s on one H100.", "DD-RSH-CAM relaxation, with a search for lower states, in our DFT code, 3 runs (55 atoms): 16 to 18 s each on one H100.", "DD-RSH-CAM single point, with a search for lower states, in our DFT code (55 atoms): 15 s on one H100.", "HSE06 single point of a reference in our DFT code (4 atoms): 9 s on 8 vCPUs (AMD EPYC).", "r²SCAN single point, with a search for lower states, in our DFT code, 3 runs (54 to 55 atoms): 37 to 68 s each on 8 vCPUs (AMD EPYC 9755, Intel Xeon).", "r²SCAN single point of a reference in our DFT code (4 atoms): 3 s on 8 vCPUs (AMD EPYC).", "G₀W₀ of the host in our DFT code (2 atoms): 21 s on 16 vCPUs (Intel Xeon).", "G₀W₀ of a doped supercell in our DFT code, 2 runs (55 atoms): 41 to 47 s each on 16 vCPUs (AMD EPYC 9755, Intel Xeon)."]}